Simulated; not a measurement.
{"title": "Selective deposition: MoO₂Cl₂ [dichlorodioxomolybdenum] on a layer of the inhibitor SiMe₂(C₂H₄CF₃)(NMe₂) [(dimethylamino)dimethyl(3,3,3-trifluoropropyl)silane] on bare Mo(110)", "layer": {"each_molecule_binds_by": "SiMe₂(C₂H₄CF₃)(NMe₂) → SiC₇H₁₅NF₃* + ½ H₂", "molecules_in_the_full_cell": 3, "molecules_per_nm2": 2.0, "note": "The layer is taken as given here, whether or not it would form and last at a process's temperature."}, "notation": "A star marks what is bound to the surface, and an inhibitor's group is written as its formula in square brackets.", "series": [{"series": "Selective deposition: MoO₂Cl₂ [dichlorodioxomolybdenum] on a layer of SiMe₂(C₂H₄CF₃)(NMe₂) [(dimethylamino)dimethyl(3,3,3-trifluoropropyl)silane] on each surface", "what_changes": "the surface"}, {"series": "Selective deposition: each precursor on a layer of SiMe₂(C₂H₄CF₃)(NMe₂) [(dimethylamino)dimethyl(3,3,3-trifluoropropyl)silane] on bare Mo(110)", "what_changes": "the precursor"}, {"series": "Selective deposition: MoO₂Cl₂ [dichlorodioxomolybdenum] on a layer of each inhibitor on bare Mo(110)", "what_changes": "the inhibitor"}], "method": {"slab": "The slab was cut from the bulk crystal, with 4 atomic layers. The lowest 2 are held at the bulk's places. Its pattern was then repeated in a wider cell. Learned potentials proposed the layer's packing. For this record DFT relaxed all but the 44 held atoms of the slab's 169 (Mo₈₈Si₃C₂₁H₄₅N₃F₉), in a periodic cell of 12.96 by 13.34 Å at 117° (1.54 nm²) that is 27.5 Å high. Those atoms and that height are the full layer's.", "dft": "Plane-wave PAW DFT, with a cutoff of 570 eV (around which the plane waves fade out), a 2×2 mesh of k-points shifted from Γ by 0.5 and 0.5 of a step, Gaussian smearing of 0.2 eV and a dipole correction. Each gas is one molecule in a box, at the same cutoff. Structures were converged on r²SCAN+rVV10's own forces, to 0.05 eV/Å, or at worst 0.1, unless a doubt says otherwise, by our optimiser, in which a learned potential only chooses the next point. Each energy is then a single point with a search for lower electronic states, magnetic ones included. The values in optB88-vdW and rev-vdW-DF2 are such single points on r²SCAN+rVV10's structures, and not those methods' own minima or saddles.", "search": "The structures were proposed by the potential PET-MAD (PET-MAD-S 1.6, learned from r²SCAN without spin), with D3(BJ) added. For binding, the whole precursor was dropped on the layer from up to 32 starts, and the lowest were briefly annealed with the layer. A reaction's own start counts as bound too, unless the potential's way in to it has a hump that would hinder it. A lower start behind such a hump is noted, or listed as a reaction if it binds by over 1.8 eV. Each search's energies count from the lowest, in DFT, of a few forms of the layer alone, among them any lower one that it had itself made. These reactions were searched, unless a note says otherwise: the sort that is fastest on the clean face and up to two others, at the roomiest places that the layer leaves, and the likeliest of a few sorts of attack on the inhibitor. For each, the precursor was lowered into the layer from up to 32 starts, held with its bonds half made, and annealed. The lowest structures were climbed to saddles, or scanned along those bonds. Where the top was low, the precursor was also drawn back out by stages, to look for a higher point on its way in. DFT then converged the best path's top and its products, but didn't follow the path between them. A saddle has a negative curvature in DFT along the reacting bonds, and may have soft unstable motions besides. Where none was reached, the top is a structure that springs held, without the springs' energy, which can lie above or below the true saddle. Where the way in has a top too, the values are for the one whose free energy at 500 K is estimated to be higher, and each rate takes whichever is higher by its own method and temperature. A second learned potential also annealed some of the best structures, and its structure is used where DFT found that clearly lower. A lower pose or path, or another reaction altogether, may exist.", "states": "All of these are r²SCAN+rVV10's, unless a key names another method. An atom's number is its place in the cell, and a bonded neighbour is any atom within about 1.3 times the sum of the covalent radii, which at a saddle can be a mere contact. Energies count from the surface before the step, with any arriving gas far away. The dipole is the whole cell's, and is positive where its positive end is on top. The room above a site is the mean distance to the inhibitors' nearest heavy atom from points 1.5, 3 and 4.5 Å above it, each counted up to 6 Å. Positions are those of the precursor and the atoms that hold it, with the vacuum along +z.", "rates": "Rates are by transition-state theory, from each named method's energies on r²SCAN+rVV10's structures, with a value for each temperature. The spread is the range of the methods' logarithms. rev-vdW-DF2 and optB88-vdW are close kin, so their agreement shows little. Gases are ideal, with their translation, rigid rotation, symmetry number and spin. Vibrations from the clean face are r²SCAN+rVV10's harmonic ones for the same sort of state without the inhibitor, so they leave out any entropy that crowding takes. Estimated vibrations come from a rule of ours, which turns a gas's rigid motions into soft vibrations and is fitted to calculated ones, so their prefactors are only typical ones. On 919 calculated states, most of them outside that fit, it misses the free energy's thermal part by 12% on average (about 13-fold in a rate at 280 °C), and by far more with bulky ligands, so it's shifted to match a like calculated state where there is one. Every site is taken to cover 0.2 nm², to match the calculated one, to ignore its neighbours and to trap each molecule that strikes it while it's empty. Desorption follows from that by detailed balance. “At once” marks a constant over kT/h, about 10¹³ s⁻¹, where this theory fails and no spread is given. A reaction's rate is how fast an unreacted site is converted for good, if that were its only reaction. A product can fall back until its by-product leaves, or until a further step uses it up, which is assumed to take a second. Only the time that a site spends unreacted is counted, so a rate can exceed that step's. A reaction with no barrier, whose product lies below the bound molecule, is taken straight from the gas, with no wait as that molecule, so its rate is an upper limit. The rate includes the wait for a molecule, so it can't exceed the collisions, and methods that all reach that limit may still differ on the barrier. Tunnelling, other conformers and a weakly bound molecule's free gliding are left out, so the spread isn't the whole error. These are single steps on an ideal face, and not rates of growth."}, "known_errors": ["This method's transition states missed our check against measurements: r²SCAN+rVV10 put 18 of 19, mostly of small molecules on silicon and metals, lower against the gas than experiments do, and was off by 0.38 eV on average (76% of their mean size, or 3.7 decades in a rate at 250 °C), and rev-vdW-DF2 by 0.30 eV (59%). A second check judged r²SCAN+rVV10's mean errors by pass marks that we fixed beforehand. Its measurements are mostly of small molecules, and its desorptions mostly of weakly bound ones, near 200 K. The 55 free-energy barriers to desorption from metals were 22% off, mostly too high, which passes, but is no better than guessing one value for all (rev-vdW-DF2 was 30% off, mostly too low, and misses). Without Au and Ag r²SCAN+rVV10's error is 32%, which would miss. The 31 on bare oxides and graphite were 18% off, which passes (rev-vdW-DF2 was 29% off, and misses). The 20 prefactors of desorption were 1.5 decades off, mostly too high, which only just passes, but is no better than guessing one value for all. The 16 free-energy barriers to a first reaction on metals were 26% off, mostly too low, which misses (rev-vdW-DF2 was 26% off, mostly too low, and misses). The 14 free-energy barriers to a layer's decomposition on metals were 51% off, mostly too high, which misses, and is no better than guessing one value for all (rev-vdW-DF2 was 50% off, and misses). The worst was four times too high, in a perfect layer that left its fragments no free site, and 3 more layers gave no value. The 10 chances that a precursor reacts at a collision were 4.2 decades off, too high in 8, which misses, and is no better than guessing one value for all (rev-vdW-DF2 was 4.0 decades off, too high in 8, and misses). About half of those references are our estimates from the dose that saturates a face, whereas the calculation is for its best site. The 12 chances that H₂ or CH₄ reacts at a collision with a metal were 1.6 decades off, too high in 12, which passes (rev-vdW-DF2 was 1.0 decades off, too high in 10, and passes). The 43 full layers' densities were 27% off, which misses. On metals the outcome was right for 42 of 43 molecules that react on heating, and 18 of 27 that leave whole, which misses. Another 5 of its slowest cases hadn't ended. No rate was checked for a precursor of Mo, Ru or Hf, on a native oxide, or for any precursor on a layer.", "The layer is one packing in a small periodic cell, on an ideal slab, and a missing molecule repeats in every cell. A real layer has a range of gaps, and boundaries and dirt, and can spread aside to make room. A co-reactant can also change it, as by hydrolysing a silane's remaining ligands. So these numbers don't say whether a real film grows. No barrier in a layer has been checked against a measurement.", "Forty cases on layers were searched again, from another seed and with twice the effort. In r²SCAN+rVV10, 76 bound states moved by 0.06 eV on average (5% of the binding), and three were lower by 0.2 to 0.9 eV. 126 reactions' tops moved by 0.15 eV (13% of their mean distance from the gas's level): 12 were lower by 0.2 to 1.3 eV, and 14 higher by 0.2 to 1.0. So the fastest rate at 250 °C moved over a hundredfold on 17 of 75 faces. Both searches share their potentials and their rules for sites, and can miss the same path.", "Outside the rates, energies are electronic ones, extrapolated to no smearing, with no zero-point, thermal or entropy terms and no spin–orbit coupling. They hold for this slab and coverage, and the slab's size wasn't varied for this case.", "These are calculated steps on ideal slabs, and no forecast of whether or where a film grows, even where the methods agree. A rule that we built on such steps called 22 of 50 published cases of selective deposition rightly (44%), where always saying “no selectivity” gets 25."], "on_the_full_layer": {"the_layer_alone": {"room_above_the_roomiest_site_Å": 2.5, "work_function_eV": 3.88, "dipole_e_Å": 0.84}, "binding": {"doubts": ["Some of these results are doubtful; see the notes after them."], "value": {"quantity": "adsorption energy of the whole precursor, which is negative where it binds", "eV": {"r²SCAN+rVV10": -0.85, "optB88-vdW": -0.93, "rev-vdW-DF2": -0.71}, "agreement": "The slab's 3 methods with dispersion agree on the sign, and span 0.22 eV, or 26% of r²SCAN+rVV10's value."}, "held_by": "the charge that it has traded with the surface, with no bond or hydrogen bond, going by distances", "shortest_distances_Å": {"its Mo to an inhibitor's H": 2.94}, "height_of_its_Mo_above_the_undisturbed_layer's_highest_heavy_atom_Å": -1.0, "bader_charge_of_the_bound_molecule_e": -0.47, "notes_on_the_results": {"doubts": ["The bound precursor is partly or wholly an ion, with no bond to the face or the layer. Such ions repel, so this binding holds only for about one to a cell, and doesn't show that they would fill the sites. No hybrid checked that transfer of charge, which semilocal functionals tend to overstate."]}}, "reactions": [{"sort": "scission of its Mo–Cl bond", "equation": "MoO₂Cl₂ → MoO₂Cl* + Cl*", "outcome": "No barrier to the change of bonds was calculated, since in the learned potential this path's top lay over 0.4 eV under the gas, and the precursor didn't stay whole at its start.", "doubts": ["Some of these results are doubtful; see the notes after them."], "values": [{"quantity": "reaction energy with all the products on the surface, from the layer and the gas apart", "eV": {"r²SCAN+rVV10": -5.18, "optB88-vdW": -4.63, "rev-vdW-DF2": -4.55}, "agreement": "The slab's 3 methods with dispersion agree on the sign, and span 0.63 eV, or 12% of r²SCAN+rVV10's value."}], "states": [{"state": "the products on the surface", "energy_eV": -5.18, "lengths_Å": {"Mo170–Cl173": 3.8, "Mo170–Mo69": 2.42, "Cl173–Mo70": 2.47}, "height_of_its_Mo_above_the_undisturbed_layer's_highest_heavy_atom_Å": -5.2, "bonded_neighbours_Å": {"Mo69": "O171 2.09, 11 Mo at 2.42 to 3.27", "Mo70": "O172 2.14, Cl173 2.47, 11 Mo at 2.66 to 3.24", "Mo170": "O171 2.15, O172 2.21, Cl174 2.38, Mo69 2.42, Mo67 2.53, Mo70 2.66, Mo87 2.85", "Cl173": "Mo70 2.47, Mo74 2.52, Mo80 2.56"}, "bader_charges_e": {"Mo69": 0.26, "Mo70": 0.51, "Mo170": 0.85, "Cl173": -0.62}, "work_function_eV": 4.14, "dipole_e_Å": 0.6}], "positions_Å": {"the products on the surface": "Mo67 6.22 6.50 12.58; Mo68 4.24 11.27 12.69; Mo69 3.73 8.62 12.57; Mo70 3.48 5.97 12.76; Mo74 0.80 5.40 12.58; Mo75 5.68 3.80 12.69; Mo80 2.92 3.18 12.60; Mo87 6.50 9.16 12.79; Mo170 4.83 7.54 14.43; O171 4.81 9.65 14.04; O172 5.14 5.39 13.98; Cl173 2.26 4.73 14.52; Cl174 3.63 7.41 16.49"}, "notes_on_the_results": {"doubts": ["The search moved inhibitors by up to 2.7 Å across the face, and the energies include that. No barrier to those moves was calculated, so the layer may block more than this shows.", "Bonds that the equation doesn't show have changed in the products on the surface (Mo170–O172 parted), and its energy includes that."]}}], "not_searched": ["No further reaction was searched, since in the learned potential the precursor reacts freely with the face itself."], "rates": {"celsius": [250, 400, 550], "gas_pressure_Pa": 10, "log10_collisions_with_a_site_per_second": [4.2, 4.2, 4.1], "the_whole_molecule": {"vibrations": "estimated", "entropy_of_adsorption_J_per_mol_K_at_400_C_and_1_bar": -163, "desorption": {"log10_prefactor_per_second_at_400_C": 16.4, "arrhenius_activation_energy_eV_at_400_C": {"r²SCAN+rVV10": 0.7, "rev-vdW-DF2": 0.56, "optB88-vdW": 0.79}, "log10_rate_constant_per_second": {"r²SCAN+rVV10": [9.6, 11.2, 12.1], "rev-vdW-DF2": [11.0, 12.2, 13.0], "optB88-vdW": [8.8, 10.6, 11.6], "spread": [2.2, 1.6, 1.4]}}, "log10_share_of_sites_taken_if_it_did_not_react": {"r²SCAN+rVV10": [-5.4, -7.0, -8.0], "rev-vdW-DF2": [-6.7, -8.0, -8.8], "optB88-vdW": [-4.6, -6.4, -7.5], "spread": [2.1, 1.6, 1.3]}}, "reactions": [{"equation": "MoO₂Cl₂ → MoO₂Cl* + Cl*", "note": "No barrier was found on the path to its product, so its rate is an upper limit.", "vibrations": "from the clean face and estimated", "log10_chance_that_a_colliding_molecule_reacts_before_it_leaves": {"r²SCAN+rVV10": [0.0, 0.0, 0.0], "rev-vdW-DF2": [0.0, 0.0, 0.0], "optB88-vdW": [0.0, 0.0, 0.0], "spread": [0.0, 0.0, 0.0]}, "log10_rate_per_site_per_second": {"r²SCAN+rVV10": [4.2, 4.2, 4.1], "rev-vdW-DF2": [4.2, 4.2, 4.1], "optB88-vdW": [4.2, 4.2, 4.1], "spread": [0.0, 0.0, 0.0]}}]}}, "on_the_layer_with_one_molecule_missing": {"the_layer_alone": {"room_above_the_roomiest_site_Å": 4.1, "work_function_eV": 3.81, "dipole_e_Å": 0.91}, "binding": {"value": {"quantity": "adsorption energy of the whole precursor, which is negative where it binds", "eV": {"r²SCAN+rVV10": -5.57, "optB88-vdW": -5.06, "rev-vdW-DF2": -5.02}, "agreement": "The slab's 3 methods with dispersion agree on the sign, and span 0.55 eV, or 10% of r²SCAN+rVV10's value."}, "held_by": "bonding of its Mo to the face's Mo, bonding of its O to the face's Mo and bonding of its Cl to the face's Mo", "shortest_distances_Å": {"its Mo to the face's Mo": 2.48}, "height_of_its_Mo_above_the_undisturbed_layer's_highest_heavy_atom_Å": -4.3, "bader_charge_of_the_bound_molecule_e": -2.58}, "reactions": [{"sort": "scission of its Mo–Cl bond", "equation": "MoO₂Cl₂ → MoO₂Cl* + Cl*", "outcome": "No barrier to the change of bonds was calculated, since in the learned potential this path's top lay over 0.4 eV under the gas, and the precursor didn't stay whole at its start.", "values": [{"quantity": "reaction energy with all the products on the surface, from the layer and the gas apart", "eV": {"r²SCAN+rVV10": -5.45, "optB88-vdW": -4.87, "rev-vdW-DF2": -4.83}, "agreement": "The slab's 3 methods with dispersion agree on the sign, and span 0.62 eV, or 11% of r²SCAN+rVV10's value."}], "states": [{"state": "the products on the surface", "energy_eV": -5.45, "lengths_Å": {"Mo143–Cl147": 3.39, "Mo143–Mo70": 2.82, "Cl147–Mo67": 2.55}, "height_of_its_Mo_above_the_undisturbed_layer's_highest_heavy_atom_Å": -4.2, "bonded_neighbours_Å": {"Mo67": "C121 2.43, Cl147 2.55, 10 Mo at 2.60 to 3.26", "Mo70": "Cl147 2.63, 11 Mo at 2.63 to 3.19", "Mo143": "O144 2.09, O145 2.13, Cl146 2.32, Mo74 2.47, Mo80 2.57, Mo70 2.82, Mo85 2.97", "Cl147": "Mo75 2.52, Mo67 2.55, Mo70 2.63"}, "bader_charges_e": {"Mo67": 0.31, "Mo70": 0.24, "Mo143": 0.98, "Cl147": -0.66}, "work_function_eV": 3.81, "dipole_e_Å": 0.89}], "positions_Å": {"the products on the surface": "Mo67 6.15 6.59 12.76; Mo70 3.41 5.88 12.76; Mo74 0.82 5.45 12.58; Mo75 5.67 3.74 12.65; Mo79 -1.81 4.74 12.64; Mo80 3.09 3.23 12.56; Mo81 2.55 0.58 12.66; Mo85 0.27 2.58 12.73; Mo143 1.85 4.33 14.53; O144 -0.18 4.23 14.00; O145 1.91 2.26 14.00; Cl146 2.13 5.67 16.40; Cl147 5.12 5.20 14.63"}}, {"sort": "the reaction of a pose as DFT relaxed it", "equation": "MoO₂Cl₂ → its products* (Mo–Cl parted)", "outcome": "A pose that the learned potential had reached from the gas, with springs keeping the precursor whole, reacted as DFT relaxed it. No barrier before that pose was searched for.", "values": [{"quantity": "reaction energy with all the products on the surface, from the layer and the gas apart", "eV": {"r²SCAN+rVV10": -5.42, "optB88-vdW": -5.06, "rev-vdW-DF2": -4.94}, "agreement": "The slab's 3 methods with dispersion agree on the sign, and span 0.48 eV, or 9% of r²SCAN+rVV10's value."}], "states": [{"state": "the products on the surface", "energy_eV": -5.42, "height_of_its_Mo_above_the_undisturbed_layer's_highest_heavy_atom_Å": -4.2, "bonded_neighbours_Å": {"Mo143": "O144 1.85, O145 1.94, Mo74 2.30, Mo79 2.99, Mo73 3.13, Mo78 3.16, Cl147 2.55, Cl146 2.71"}, "bader_charges_e": {"Mo143": 1.38}, "work_function_eV": 3.82, "dipole_e_Å": 0.88}]}], "not_searched": ["No further reaction was searched, since in the learned potential the precursor reacts freely with the face itself."], "note_on_the_rates": "The bound precursor hardly leaves at these temperatures, so its metal is taken up however slowly it then reacts.", "rates": {"celsius": [250, 400, 550], "gas_pressure_Pa": 10, "log10_collisions_with_a_site_per_second": [4.2, 4.2, 4.1], "the_whole_molecule": {"vibrations": "estimated", "entropy_of_adsorption_J_per_mol_K_at_400_C_and_1_bar": -196, "desorption": {"log10_prefactor_per_second_at_400_C": 18.2, "arrhenius_activation_energy_eV_at_400_C": {"r²SCAN+rVV10": 5.46, "rev-vdW-DF2": 4.91, "optB88-vdW": 4.95}, "log10_rate_constant_per_second": {"r²SCAN+rVV10": [-34.5, -22.7, -15.3], "rev-vdW-DF2": [-29.1, -18.6, -11.9], "optB88-vdW": [-29.5, -18.9, -12.2], "spread": [5.4, 4.1, 3.4]}}, "log10_share_of_sites_taken_if_it_did_not_react": {"r²SCAN+rVV10": [0.0, 0.0, 0.0], "rev-vdW-DF2": [0.0, 0.0, 0.0], "optB88-vdW": [0.0, 0.0, 0.0], "spread": [0.0, 0.0, 0.0]}}, "reactions": [{"equation": "MoO₂Cl₂ → MoO₂Cl* + Cl*", "note": "No barrier was found on the path to its product. By r²SCAN+rVV10 at 250 °C its product mostly falls back, so its rate rests on the assumed further step, and would be higher if that is quicker, as when its parts move apart on the metal or one of them desorbs.", "vibrations": "from the clean face and estimated", "log10_rate_of_first_reaching_its_product_per_site_per_second": {"r²SCAN+rVV10": [4.2, 4.2, 4.1], "rev-vdW-DF2": [4.2, 4.2, 4.1], "optB88-vdW": [4.2, 4.2, 4.1], "spread": [0.0, 0.0, 0.0]}, "log10_rate_per_site_per_second_if_it_were_the_only_reaction": {"r²SCAN+rVV10": [-1.2, -0.9, -0.7], "rev-vdW-DF2": [-1.8, -1.4, -1.2], "optB88-vdW": [-1.8, -1.4, -1.2], "spread": [0.6, 0.5, 0.5]}}, {"equation": "MoO₂Cl₂ → its products* (Mo–Cl parted)", "note": "No barrier was found on the path to its product. By r²SCAN+rVV10 at 250 °C its product mostly falls back, so its rate rests on the assumed further step, and would be higher if that is quicker.", "vibrations": "estimated", "log10_rate_per_site_per_second_if_it_were_the_only_reaction": {"r²SCAN+rVV10": [-1.4, -1.1, -0.9], "rev-vdW-DF2": [-0.8, -0.6, -0.5], "optB88-vdW": [0.0, 0.0, 0.0], "spread": [1.4, 1.1, 0.9]}}]}}, "run_times": ["annealing of the layer with the learned potential PET-MAD and D3(BJ), 2 runs (142 to 169 atoms): 575 to 1,067 s each on 16 vCPUs (AMD EPYC).", "search for the precursor's poses on the layer with the learned potential PET-MAD and D3(BJ), 2 runs (147 to 174 atoms): 962 to 987 s each on 16 vCPUs (AMD EPYC).", "search for the precursor's reaction in the layer with the learned potential PET-MAD and D3(BJ), 2 runs (147 to 174 atoms): 3,190 to 4,731 s each on 16 vCPUs (AMD EPYC).", "r²SCAN+rVV10 relaxation of a molecule in the DFT code, with the learned potential PET-MAD choosing the steps (5 atoms): 22 s on 8 vCPUs (AMD EPYC).", "r²SCAN+rVV10 single point of a molecule in the DFT code, with a search for lower electronic states (5 atoms): 30 s on 8 vCPUs (AMD EPYC).", "r²SCAN+rVV10 relaxation, with the learned potential PET-MAD choosing the steps, 11 runs (142 to 174 atoms): 175 to 1,436 s each on 16 vCPUs (AMD EPYC, Intel Xeon).", "anneals by molecular dynamics, and relaxations with a learned potential, and not DFT, 2 runs (147 to 174 atoms): 88 to 159 s each on one shared H100.", "r²SCAN+rVV10 single point, with a search for lower electronic states, 7 runs (142 to 174 atoms): 1,123 to 3,999 s each on 16 vCPUs (AMD EPYC, Intel Xeon).", "r²SCAN+rVV10 relaxation, with the learned potential PET-MAD choosing the steps (174 atoms): 1,035 s on 32 vCPUs (AMD EPYC).", "r²SCAN+rVV10 single point, with a search for lower electronic states (174 atoms): 2,114 s on 32 vCPUs (Intel Xeon).", "rev-vdW-DF2 single point, with a search for lower electronic states, 6 runs (142 to 174 atoms): 522 to 2,775 s each on 16 vCPUs (AMD EPYC, Intel Xeon).", "optB88-vdW single point, with a search for lower electronic states, 6 runs (142 to 174 atoms): 1,224 to 2,445 s each on 16 vCPUs (Intel Xeon).", "rev-vdW-DF2 single point of a molecule in the DFT code, with a search for lower electronic states (5 atoms): 27 s on 8 vCPUs (AMD EPYC).", "optB88-vdW single point of a molecule in the DFT code, with a search for lower electronic states (5 atoms): 28 s on 8 vCPUs (AMD EPYC).", "rev-vdW-DF2 single point, with a search for lower electronic states (174 atoms): 1,071 s on 32 vCPUs (Intel Xeon).", "optB88-vdW single point, with a search for lower electronic states (174 atoms): 544 s on 32 vCPUs (Intel Xeon)."]}